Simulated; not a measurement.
{"formula": "SiC", "space_group": "P3m1", "property": "point defect", "of": {"defect": "N on C's site", "site": ["C", "1a", 0, 0, 0.5509]}, "method": {"name": "DD-RSH-CAM supercell at one k-point, with the atoms held where r²SCAN left them after a search in PBEsol, and corrected for its size", "program": "VASP 6.6.1, with our DFT code for the band gap and the permittivities, and pydefect 0.10.1 for the correction", "known_error": "Seventeen donors' levels were 0.19 eV from measured ones on average, but the six deeper than 0.1 eV were 0.4 off and the worst 1.7."}, "notes": ["Only the nearest neighbours are listed, so longer bonds may be left out.", "A shallow level's depth isn't the hybrid's own, since the model takes its mass and permittivity from the study in r²SCAN.", "The remaining notes are on the crystal's structure and ground state.", "The gap in r²SCAN is typically 20 to 30% too narrow, by our tests."], "caution": "Some of these results are doubtful; see the notes after them.", "structure": {"cell": {"a": 3.078, "c": 12.593}, "sites": [["Si", "1a", 0, 0, 0], ["Si", "1a", 0, 0, 0.4005], ["Si", "1b", "1/3", "2/3", 0.2001], ["Si", "1b", "1/3", "2/3", 0.6005], ["Si", "1c", "2/3", "1/3", 0.8003], ["C", "1a", 0, 0, 0.15], ["C", "1a", 0, 0, 0.5509], ["C", "1b", "1/3", "2/3", 0.3505], ["C", "1b", "1/3", "2/3", 0.7505], ["C", "1c", "2/3", "1/3", 0.9503]], "relaxed_in": "r²SCAN", "starting_structure": "a calculated one from the Materials Project"}, "values": {"host_band_gap_eV": 2.86, "stable_charges": [1, 0], "transition_levels": [{"charges": "+1/0", "above_valence_band_eV": 2.81, "below_conduction_band_eV": 0.05, "kind": "shallow donor"}]}, "measured": ["Measured on SiC (6H, P63mc): defect level below the conduction band 77 meV, or 0.077 eV (single crystal, for N, 9 K, donor, shallowest nitrogen level, infrared photoconductivity).", "Measured on SiC (4H, P63mc): defect level below the conduction band 50 meV (for N, donor, hexagonal site h).", "Measured on SiC (4H, P63mc): defect level below the conduction band 0.033 eV (single crystal, for N, donor, activation energy).", "Measured on SiC (6H, P63mc): defect level below the conduction band 85 meV (for N, donor, shallowest level).", "Measured on SiC (4H, P63mc): defect level below the conduction band 0.09 eV (for N, donor, thermal ionisation energy, one of two levels, Hall or admittance spectroscopy).", "Measured on SiC (6H, P63mc): defect level below the conduction band 81 meV (for N, donor, ground state, h site)."], "ground_state": {"method": "r²SCAN", "program": "our DFT code", "energy_above_hull_meV_per_atom": 0, "magnetic_order": "none"}, "notes_on_the_results": {"notes": ["Charges from +1 to −1 were calculated, in a supercell of 120 atoms whose images lie 10.7 Å apart. There, at one mean-value k-point, away from Γ, VASP relaxed twelve defect structures with PBEsol, and then, with r²SCAN, the best at each charge that the defect held. A relaxation stops, often at its first step in the second functional, once it is predicted to gain under 4 meV more in the first or 8 meV in the second, and that gain is counted. One that runs out of steps may have up to 50 meV left. The size correction (after Kumagai and Oba) uses a static permittivity of 9.8 to 10.2 by axis. Of three sites it is on the one that is lowest at a charge of +1, by 0.06 and 0.08 eV in PBEsol. Its other charges were started only there, and on another site its levels may differ. Of the five sites that C has, only three were calculated.", "VASP then ran DD-RSH-CAM on two of the defect's structures and on the perfect cell, with the atoms held. Those are the states that were stable in r²SCAN or might become so, and the hybrid hasn't tested any other charge. The valence-band top is the perfect cell's highest level, moved by r²SCAN's step from its k-point to the true top, and the gap of 2.9 eV is DD-RSH-CAM's by our DFT code. DD-RSH-CAM's share of exact exchange falls from 100% at short range to 15% at long range, which is the inverse of the crystal's electronic permittivity, and is half way between at 0.3 Å.", "As the Fermi level rises through the gap, the defect's charge goes from +1 to 0. (+1/0) is shallow: no deeper state of its electron was found, and a hydrogen-like model with a calculated band mass of 0.36 free-electron masses binds it by roughly 0.05 eV. No negative state was found to be stable in the gap.", "Counting from the valence-band top, the study from r²SCAN's energies, in HSE06's gap of 2.6 eV, has (+1/0) shallow, about 0.05 eV from the conduction-band bottom by a hydrogen-like model.", "At a charge of +1, it has 4 Si at 1.91 Å, where C had 4 Si at 1.89 Å.", "In DD-RSH-CAM some of the charge is in a band at a charge of 0, so that state is left out.", "At a charge of −1 the extra electrons spread widely from each of the search's usual starting structures that settled in PBEsol, whose conduction band lies too low. So four distorted starting structures were relaxed again at a k-point where that band lies 0.56 eV higher. None gave a settled structure with those electrons localised in the gap. A DX centre isn't ruled out.", "These further numbers aren't settled. A state at a charge of 0 isn't counted, since some of the charge is in a band. If it is counted, then by DD-RSH-CAM's own states, at +1 and 0, (+1/0) lies 0.04 eV inside the conduction band. The energy of so spread an electron depends on the cell. At its one k-point, the perfect crystal's lowest empty level lies 0.53 eV above the conduction-band bottom, and the electron gains up to 0.25 eV by exchange with itself.", "Another form of this crystal is 1 meV per atom lower, so this one may be unstable to a distortion that this supercell can't hold.", "The remaining notes are on the crystal's structure and ground state.", "Another structure of this formula is level with the crystal within the error of its estimate. The estimate rests on a stored DFT result in VASP's r²SCAN, shifted by a fit to the scale of our DFT code's r²SCAN. Only the shift depends on a structure that a learned potential relaxed."]}, "run_times": {"this_property": ["Our DFT code, r²SCAN DFPT permittivity and Born charges with their ground state (10 atoms, 144 k-points, further k-points of its own for the field's response): 10 s on 16 vCPUs (AMD EPYC).", "Our DFT code, RPA@r²SCAN dielectric matrix at one q-point with its ground state (10 atoms, 9 k-points, 928 empty bands, 150 eV screening cutoff): 17 s on 16 vCPUs (AMD EPYC).", "Our DFT code, DD-RSH-CAM single point (10 atoms, 144 k-points): 21 s on 16 vCPUs (AMD EPYC).", "Our DFT code, DD-RSH-CAM's screened stand-in single point with band energies (10 atoms, 144 k-points, bands at 1 k-point): 26 s on 16 vCPUs (AMD EPYC).", "Our DFT code, r²SCAN single point (10 atoms, 144 k-points): 7 s on 4 vCPUs (AMD EPYC).", "Our DFT code, HSE06 single point with band energies (10 atoms, 144 k-points, bands at 1 k-point): 27 s on 16 vCPUs (AMD EPYC).", "Our DFT code, r²SCAN single point with band energies (10 atoms, 225 k-points, bands at 4 k-points): 5 s on 4 vCPUs (AMD EPYC).", "Our DFT code, r²SCAN DFPT Γ-point phonons, permittivity and Born charges with their ground state (10 atoms, 144 k-points, further k-points of its own for the field's response): 15 s on 16 vCPUs (AMD EPYC).", "pydefect, finite-size charge corrections, 12 runs: 2 to 3 s each on 4 vCPUs (AMD EPYC), summing to 29 s.", "Its runs, timed or not, include those on the perfect crystal, and the semilocal search for the defect's structures."]}}